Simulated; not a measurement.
{"formula": "Fe2Ga2S5", "space_group": "P-3m1", "property": "magnetic ordering temperature, exchange couplings and magnons", "method": {"name": "r²SCAN linear response, with a classical Monte Carlo", "program": "The DFT code and UppASD 6.0.2", "known_error": "On insulators it came within a fifth of the measured ordering temperature for 10 of 16 in our first test, but within a quarter for only 3 of 11 in a second, where it gave 0.5 to 5 times the measured one."}, "notes": ["These values belong to the calculated collinear order, which may well not be the real one, and another order would have others.", "The spins are turned slightly, with all the electrons free to relax, and the energy is mapped on E = −Σ J e·e over pairs of unit vectors, so a positive J favours parallel spins.", "The response is on a k-mesh of 100 points, with 192 empty bands and a smearing of 0.05 eV.", "The Curie–Weiss temperature is much rougher than an ordering temperature, and can have the wrong sign where couplings compete.", "The remaining notes are on the crystal's structure and ground state.", "r²SCAN's large moments can open a gap in a chalcogenide or pnictide of Fe, Co or Ni that is really a metal, as FeSe is, though a real gap may also be over twice as wide.", "r²SCAN+rVV10 can choose the wrong magnetic order, or give one to a crystal that really has none."], "caution": "Some of these results are doubtful; see the notes after them.", "values": {"neel_temperature_K": null}, "structure": {"cell": {"a": 3.625, "c": 14.944}, "sites": [["Fe", "2d", "1/3", "2/3", 0.0948], ["Ga", "2d", "1/3", "2/3", 0.6747], ["S", "1a", 0, 0, 0], ["S", "2d", "1/3", "2/3", 0.3935], ["S", "2d", "1/3", "2/3", 0.822]], "relaxed_in": "r²SCAN+rVV10", "starting_structure": "a calculated one from the Materials Project"}, "ground_state": {"method": "r²SCAN+rVV10", "program": "dft", "energy_above_hull_meV_per_atom": 51, "magnetic_order": "antiferromagnetic", "kind_of_order_is_decided_in_this_method": false}, "notes_on_the_results": {"notes": ["Since this calculation closes the gap, none of the figures below is given as a value.", "In this calculation it is a metal, although the ground state has a gap, so what follows are a metal's couplings and may be far from the insulator's. Its spins are Fe 3.75 μB, with what they induce around them.", "The chief couplings in meV, each with the first atom's number of such neighbours and how their spins lie: Fe–Fe +20.7 (2 at 3.52 Å, parallel), +6.1 (1 at 3.52 Å, opposed), +14.6 (2 at 3.63 Å, parallel), +1.8 (4 at 3.63 Å, opposed), −20.1 (3 at 5.06 Å, opposed), −2.9 (4 at 6.22 Å, half opposed), +1.1 (2 at 6.22 Å, parallel), −1.0 (4 at 7.25 Å, parallel), −0.4 (2 at 7.25 Å, parallel), −3.1 (2 at 8.06 Å, opposed), +0.6 (4 at 8.06 Å, parallel). They are chosen by strength, number and nearness, and the strongest left out is Fe–Fe −1.6 (2 at 9.55 Å, parallel), −0.1 (4 at 9.55 Å, half opposed).", "All of one atom's couplings add up to: Fe +124 meV. In such a sum each counts as positive where it favours this order. The model fades them out between 7 and 14 Å, and each sum is of the faded ones, though the chief couplings are given whole. Pairs that the crystal's symmetry relates have different couplings in this order, which no Heisenberg model on a rigid lattice would give. One cause may be that the order strains the cell, so that the pairs' lengths differ from those listed by up to 0.06 Å. The couplings are therefore averaged for all but the magnons, and then add up to: Fe +53.7 meV. In the model, parallel spins lie 25 meV per spin above this order, with the structure held.", "Cooled in UppASD, the model ends in a spiral or canted state, 3.5 meV per spin below this order. That gain is 11.7% of the cooled state's energy. In that state the Fe–Fe pairs at 3.52 Å that are parallel in this order have a mean cosine of −1.00, and the Fe–Fe pairs at 3.63 Å that are opposed in this order have a mean cosine of +1.00.", "In a classical Monte Carlo (UppASD) the cooled state orders at 91 K, against 235 K in mean field. That state isn't the collinear order that was calculated. Couplings from small turns may not hold so far from the calculated order, so they suggest only that turning some spins would lower it. In one direction its order has next to no stiffness, since its layers or chains are hardly coupled or since couplings cancel, and a lone layer or chain of such spins never quite orders. So the Monte Carlo's figure is only an estimate: the temperature at which the order spreads across the finite sample that was simulated, or across one of its layers. Whether and where the real crystal orders would depend on its anisotropy and on quantum fluctuations, which are left out. In at least one direction its spins are joined only by pairs over 10.5 Å apart, whose couplings the model mostly or wholly fades out, so the metal's own may be stronger. The Curie–Weiss temperature is +17 K.", "The remaining notes are on the crystal's structure and ground state.", "Another structure of this formula, one from the Materials Project in space group P6_3/mmc, lies 10 meV per atom below the crystal.", "The magnetic order is in doubt, since the runs that ranked the orders may have filled the orbitals differently.", "In its magnetic order, a distortion strains the crystal by up to 0.7% and shifts atoms by up to 0.04 Å, which is averaged out in the structure that is given."]}, "run_times": {"this_property": ["r²SCAN single point (18 atoms, 60 k-points, spin-polarised, light settings): 8 s on 16 vCPUs (AMD EPYC).", "r²SCAN single point with exchange couplings (18 atoms, 100 k-points, spin-polarised): 8.6 min on 16 vCPUs (AMD EPYC).", "UppASD, classical Heisenberg Monte Carlo temperature scan with the model's ground state and spin waves (4 spins and 232 couplings per cell, supercells of some thousands of spins): 81 s on 16 vCPUs (Intel Xeon).", "Together these used 2.7 vCPU-hours."]}}